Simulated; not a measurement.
{"formula": "Ce2CrIrP2O2", "space_group": "P-4m2", "property": "relaxed structure and formation energy", "method": {"name": "r²SCAN", "program": "dft", "known_error": "On magnetic metals in our tests, it missed measured formation enthalpies by 0.08 eV per atom and volumes by 2% on average. Its competing phases and elements may have used any of our builds. Put on one zero, their energies agreed within 0.13 meV per atom in nine of ten, but about one magnetic run in fifty ended in another state."}, "notes": ["A learned potential took the relaxation's first steps, and DFT finished it. No distortion of lower symmetry was looked for, except any that an order of spins or orbitals brings, so the crystal may be unstable against one.", "The values with spin–orbit coupling rest on a further run, with no atom moved and the spins started along c. All the others leave it out.", "The hull is built from a list of measured and predicted phases of these elements, in the same method. Most of those were relaxed by a learned potential and then loosely by DFT, which in a few left the potential's cell as it was.", "In our tests the cohesive energies of 22 transition metals missed by 0.4 eV per atom on average, and a compound carries its elements' errors in proportion.", "The states at the Fermi level are averaged over about 0.1 eV.", "A label such as O1 counts that element's sites, in the structure's order.", "Our list of phases has no other structure of this formula, so none was compared.", "r²SCAN leaves the 4f electron of trivalent Ce at the Fermi level, which can make an insulator a metal. A partly filled 4f shell has several states in r²SCAN, and a calculation can end in one that is up to 0.1 eV per atom above the lowest.", "r²SCAN can give a metal moments that are too large, or that the real one lacks, and can choose the wrong order.", "The moment on Ce is the spin alone, without the orbital moment, which opposes the spin and is usually larger."], "values": {"formation_energy_eV_per_atom": -2.164, "energy_above_hull_meV_per_atom": 0, "cohesive_energy_eV_per_atom": 6.04, "band_gap_eV": 0.0, "states_at_fermi_level_per_eV_per_atom": 0.69, "unenhanced_sommerfeld_coefficient_mJ_per_K2_per_mol_of_atoms": 1.61, "density_g_per_cm3": 7.92, "volume_Å3_per_atom": 16.2, "magnetic_order": "ferromagnetic", "kind_of_order_is_decided_in_this_method": true, "net_moment_μB_per_formula_unit": 3.72, "formation_energy_with_spin_orbit_eV_per_atom": -2.164, "band_gap_with_spin_orbit_eV": 0.0, "states_at_fermi_level_with_spin_orbit_per_eV_per_atom": 0.69, "dimensions_of_bonding": 3, "is_polar": false, "nearest_neighbours_Å": {"Ce–O": 2.33, "Cr–P": 2.37, "Ir–P": 2.37}, "neighbours": {"Ce": "4 O at 2.33 Å, 4 P at 3.22 Å, 2 Cr at 3.54 Å and 2 Ir at 3.54 Å", "Cr": "4 P at 2.37 Å and 4 Ir at 2.78 Å [CrP₄ tetrahedron]", "Ir": "4 P at 2.37 Å, 4 Cr at 2.78 Å and 4 Ce at 3.54 Å [IrP₄ tetrahedron]", "P": "2 Cr at 2.37 Å, 2 Ir at 2.37 Å and 4 Ce at 3.22 Å", "O1": "4 Ce at 2.33 Å", "O2": "4 Ce at 2.33 Å"}, "shortest_distances_of_other_pairs_Å": {"Ce–Ce": 3.74, "Cr–Cr": 3.93, "Ir–Ir": 3.93}, "lowest_mixture_of_other_formulas": [{"formula": "CeCrPO", "space_group": "P4/nmm", "share_of_atoms": 0.5, "formation_energy_eV_per_atom": -2.087, "structure_is_from": "OQMD"}, {"formula": "CeIrPO", "space_group": "P4/nmm", "share_of_atoms": 0.5, "formation_energy_eV_per_atom": -2.174, "structure_is_from": "Alexandria"}], "energy_above_that_mixture_meV_per_atom": -33}, "structure": {"cell": {"a": 3.933, "c": 8.377}, "sites": [["Ce", "2g", 0, 0.5, 0.3511], ["Cr", "1a", 0, 0, 0], ["Ir", "1b", 0.5, 0.5, 0], ["P", "2g", 0, 0.5, 0.8431], ["O", "1c", 0.5, 0.5, 0.5], ["O", "1d", 0, 0, 0.5]], "relaxed_in": "r²SCAN", "before_relaxation": {"source": "a calculated one from the Open Quantum Materials Database", "space_group": "P-4m2", "cell": {"a": 4.056, "c": 8.537}, "sites": [["Ce", "2g", 0, 0.5, 0.3551], ["Cr", "1a", 0, 0, 0], ["Ir", "1b", 0.5, 0.5, 0], ["P", "2g", 0, 0.5, 0.8483], ["O", "1c", 0.5, 0.5, 0.5], ["O", "1d", 0, 0, 0.5]]}}, "notes_on_the_results": {"notes": ["Through its 4 P and 4 O, Ce shares faces with 4 Ce, edges with 4 Ce, 2 Cr and 2 Ir, and corners with 4 Ce, 4 Cr and 4 Ir. Through its 4 P, Cr shares edges with 4 Ce and 4 Ir, and corners with 8 Ce and 4 Cr (Cr–P–Cr 113°). Through its 4 P, Ir shares edges with 4 Ce and 4 Cr, and corners with 8 Ce and 4 Ir (Ir–P–Ir 113°).", "The formation energy is relative to fcc Ce, antiferromagnetic bcc Cr, fcc Ir, black P (measured enthalpies usually start from red P or else from white P, which lies higher) and O₂ molecules."]}, "run_times": {"relaxation_and_ground_state": ["The learned potential PET-OMat, first guess at the structure, which DFT may not use (8 atoms): 17 s on 4 vCPUs (AMD EPYC).", "r²SCAN single point (8 atoms, 72 k-points, spin-polarised): 53 s on 4 vCPUs (Intel Xeon).", "r²SCAN single point, 2 runs (16 atoms, spin-polarised, light settings): 28 s (196 k-points) and 68 s (192 k-points) on 16 vCPUs (AMD EPYC).", "r²SCAN relaxation, 2 runs (8 atoms, spin-polarised): 1.9 min (294 k-points, 8 steps) and 2.9 min (648 k-points, 7 steps) on 16 vCPUs.", "r²SCAN single point, 7 runs (8 atoms): from 16 s (384 k-points, light settings) to 55 s (384 k-points, spin-polarised, light settings) on 4 vCPUs (Intel Xeon), summing to 4.2 min.", "r²SCAN single point, 5 runs (spin-polarised): from 11 s (16 atoms, 324 k-points) to 35 s (8 atoms, 648 k-points) on 16 vCPUs, summing to 1.9 min.", "r²SCAN relaxation, 2 runs (spin-polarised): 16 s (8 atoms, 648 k-points, 6 steps) and 29 s (16 atoms, 324 k-points, 7 steps) on 16 vCPUs (AMD EPYC).", "r²SCAN single point with band energies (8 atoms, 648 k-points, bands at 164 k-points, spin-polarised): 1.7 min on 16 vCPUs (Intel Xeon).", "r²SCAN single point with density of states (8 atoms, 144 k-points, 1,152-point k-mesh for the density of states, spin-polarised): 35 s on 16 vCPUs (AMD EPYC).", "r²SCAN+SOC single point with density of states (8 atoms, 144 k-points, 1,152-point k-mesh for the density of states): 28 s on 16 vCPUs (AMD EPYC).", "Together these used 3.5 vCPU-hours."]}}